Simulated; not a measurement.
{"material": "amorphous Si₅₆Al₄₄ oxide", "nominal_atomic_percent": {"Al": 15.83, "O": 64.03, "Si": 20.14}, "how_its_cells_were_made": "The learned potential PET-MAD-S 1.6 cooled 6 melts of about 101 atoms (starting temperature 3900 to 4300 K) at 86 to 95 K/ps, with its pressure corrected to DFT's, to 45% of their starting temperature, and then to 300 K in a few ps. VASP, in r²SCAN+rVV10 without spin, then relaxed each glass's atoms and volume at 0 K. Springs kept the hot anions from pairing. So fast a quench leaves more disorder than a real glass has, and the composition may really crystallise or unmix.", "cell": "Number 6 of 6. One cell's values scatter about the glass's.", "atoms_in_the_cell": {"Al": 16, "O": 66, "Si": 21}, "structure": {"method": "A learned potential's quench, last relaxed in r²SCAN+rVV10 by our DFT code.", "cubic_cell_side_angstrom": 11.031, "positions_angstrom": {"Al": [[8.62, 6.41, 7.52], [5.91, 0.07, 7.16], [0.98, 3.78, 6.38], [2.95, 10.99, 5.6], [7.16, 4.61, 9.57], [2.42, 9.75, 2.85], [3.52, 6.84, 2.04], [10.5, 5.1, 4.68], [7.94, 0.48, 4.6], [9.15, 2.56, 6.28], [9.75, 1.81, 0.69], [6.1, 2.45, 6.01], [10.84, 8.19, 8.44], [9.42, 0.14, 7.5], [1.03, 3.81, 11.03], [3.74, 9.62, 8.25]], "O": [[10.66, 2.72, 10.31], [1.25, 10.46, 5.75], [3.58, 8.78, 9.84], [9.22, 0.84, 5.83], [5.78, 1.85, 7.67], [7.03, 7.65, 3.09], [3.55, 8.38, 7.01], [5.34, 8.03, 5.12], [10.05, 6.73, 8.36], [9.27, 2.09, 7.99], [5.66, 9.7, 8.35], [6.49, 5.72, 4.89], [4.39, 5.74, 9.52], [2.38, 0.3, 2.24], [9.18, 0.31, 0.02], [2.04, 2.61, 0.74], [4.69, 7.25, 0.6], [3.22, 8.62, 1.71], [4.67, 6.45, 3.2], [4.93, 3.35, 5.28], [6.09, 3.31, 9.78], [1.4, 0.25, 10.88], [10.39, 3.54, 5.69], [10.76, 6.48, 3.33], [7.8, 9.29, 9.97], [10.89, 0.53, 8.72], [3.28, 1.33, 4.68], [8.97, 5.78, 5.71], [3.31, 9.54, 4.46], [8.53, 4.39, 3.63], [0.5, 4.25, 3.53], [8.0, 1.81, 3.51], [0.34, 9.13, 9.74], [2.62, 5.76, 7.59], [0.06, 4.84, 0.98], [8.58, 2.99, 1.23], [9.43, 8.51, 2.46], [3.8, 3.48, 8.41], [3.69, 3.41, 3.06], [7.59, 7.84, 7.71], [4.7, 10.3, 0.61], [2.69, 7.05, 5.14], [4.17, 10.86, 6.84], [1.01, 7.97, 6.99], [0.97, 8.86, 2.89], [7.42, 9.76, 1.46], [10.49, 8.51, 4.93], [11.01, 1.41, 1.78], [4.41, 1.25, 9.8], [6.73, 5.77, 10.76], [7.75, 10.59, 7.71], [2.22, 10.52, 8.45], [2.06, 6.05, 2.08], [7.9, 4.96, 8.13], [7.9, 9.92, 4.06], [6.69, 0.58, 10.79], [4.91, 1.92, 1.24], [0.78, 2.97, 7.91], [6.5, 0.78, 5.6], [10.23, 9.56, 7.27], [2.39, 3.6, 5.5], [1.94, 4.73, 9.89], [0.67, 5.58, 6.01], [6.33, 3.65, 2.52], [7.61, 3.42, 5.87], [4.53, 4.68, 0.93]], "Si": [[7.22, 9.19, 8.47], [3.14, 4.91, 8.89], [5.91, 6.97, 4.03], [10.7, 8.14, 3.35], [4.83, 3.39, 1.94], [7.81, 4.86, 5.02], [5.15, 0.77, 0.15], [4.97, 2.51, 8.95], [0.3, 9.24, 6.08], [4.06, 8.85, 0.3], [0.67, 5.33, 2.38], [1.47, 1.17, 1.23], [1.85, 6.6, 6.46], [3.51, 2.92, 4.62], [1.06, 10.56, 9.52], [7.87, 3.15, 2.65], [7.84, 10.49, 0.07], [7.92, 8.98, 2.78], [5.15, 5.8, 10.94], [3.78, 8.26, 5.45], [10.73, 2.19, 8.77]]}}, "density": {"method": "The volume that VASP's r²SCAN+rVV10 gave after the learned potential's quench.", "known_error": "It was 4% from the measured density (root mean square) in 45 oxide glasses and dense films.", "g_per_cm3": 2.57}, "thermal_conductivity": {"method": "Calculated by the harmonic theory of Allen and Feldman, in r²SCAN+rVV10 without spin, by our plane-wave PAW DFT code. That relaxed the cell's atoms again at its volume, to 0.003 eV/Å, and found its force constants by perturbation theory, at 500 eV and Γ. They were interpolated to 4×4×4 wavevectors, with the long-ranged forces of the Born charges. A mode's diffusivity sums its couplings to the others by the heat flux, and we gave that sum's delta function a Gaussian's standard deviation of 1.4 meV, which is four spacings of the lower half of the modes. The modes have Bose–Einstein statistics, and the structure is frozen at every temperature. Anharmonicity, the long free paths of sound waves, any electrons' heat and a film's interfaces are left out.", "known_error": "It usually reads low, and it failed its check on films. For about 55 bulk oxide glasses at room temperature, it gave a median 0.8 of the measured value, and 0.65 to 1.1 for eight in ten. About a quarter of those were measured as diffusivities, which we multiplied by our own heat capacities. For 19 oxide and nitride films the median was 0.8 too, but that range was 0.5 to 1.6, and it predicted the changes between one laboratory's films no better than assuming none. In–Zn and In–Ga–Zn oxides read 0.45 to 0.75, and no oxide of Hf or Zr could be checked. Other temperatures are nearly unchecked, and the cold values can be much lower still, as Si₃N₄'s was at 100 K.", "at_300_k_w_per_m_k": 0.995, "along_x_y_and_z_at_300_k_w_per_m_k": [0.923, 1.03, 1.03], "by_temperature_w_per_m_k": {"100 K": 0.47, "150 K": 0.673, "200 K": 0.816, "250 K": 0.919, "300 K": 0.995, "400 K": 1.1, "500 K": 1.16, "600 K": 1.2}}, "dielectric_response": {"method": "Perturbation theory in r²SCAN+rVV10 by our DFT code, on a shifted 2×2×2 mesh, with the ions' part from the harmonic modes at Γ. One soft mode can dominate that part in a cell.", "known_error": "These weren't themselves checked against measurements. In 356 oxide cells both constants were a median 2% above those of a method in VASP, whose static constant erred by about 25% against measured oxides. That one was 1.6 to 1.8 times too high for five of nine films with much La or Zr, and only 0.4 to 0.6 of the four highest measured constants, those of Nb₂O₅, SrTa₂O₆, LaLuO₃ and a bismuth borate.", "electronic_dielectric_constant": 2.41, "static_dielectric_constant": 5.45, "mean_born_charges_e": {"Al": 2.69, "O": -1.67, "Si": 3.21}}, "run_times": ["r²SCAN+rVV10 relaxation, perturbation theory with a field and Allen–Feldman sums in our DFT code (103 atoms): 398 s on 16 vCPUs (AMD EPYC)."]}